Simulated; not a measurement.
{"formula": "La3AlTe6", "space_group": "Cmc2_1", "property": "effective masses", "method": {"name": "r²SCAN+rVV10 without spin–orbit coupling or phonons, as the bare bands' conductivity masses, averaged over each edge's carriers at 300 K", "program": "The DFT code and BoltzTraP2 26.3.1", "known_error": "In our tests against HSE06 with spin–orbit coupling, r²SCAN's mean masses were 8% off for the electrons of 12 semiconductors and 13% off for the holes of nine, which were mostly too light."}, "notes": ["A carrier's mass is the harmonic mean over directions.", "The distance to the next band is the least at one k-point, among the states within 0.1 eV of the edge.", "Spin–orbit coupling on its heavy atoms can change the masses markedly.", "Coordinates of k are in the reciprocal axes of the conventional cell.", "The remaining notes are on the crystal's structure and ground state.", "The gap in r²SCAN+rVV10 is typically 20 to 30% too narrow, by our tests.", "With spin–orbit coupling a gap in r²SCAN+rVV10 is usually too narrow, so it needn't be nearer the real one than the gap without."], "caution": "The crystal's structure or ground state is in some doubt; see the notes after the results.", "structure": {"cell": {"a": 12.517, "b": 15.355, "c": 7.452}, "sites": [["La", "4a", 0, 0.0986, 0], ["La", "8b", 0.1807, 0.4026, 0.1063], ["Al", "4a", 0, 0.2975, 0.647], ["Te", "4a", 0, 0.2789, 0.2981], ["Te", "4a", 0, 0.458, 0.7836], ["Te", "8b", 0.1626, 0.0357, 0.3024], ["Te", "8b", 0.1676, 0.2359, 0.8146]], "relaxed_in": "r²SCAN+rVV10", "starting_structure": "a calculated one from the Alexandria database"}, "values": {"electron_mass_mₑ": 0.66, "electron_masses_by_direction_mₑ": {"along a": 0.3, "along b": 1.4, "along c": 2.5}, "electron_density_of_states_mass_mₑ": 0.98, "effective_density_of_conduction_states_at_300_K_per_cm3": 2.4e+19, "conduction_bottom_at": "zone-boundary point k = (0, 1, 0)", "distance_to_the_next_conduction_band_eV": 0.46, "hole_mass_mₑ": 0.76, "hole_masses_by_direction_mₑ": {"along a": 0.35, "along c": 1.2, "along b": 4.3}, "hole_density_of_states_mass_mₑ": 1.1, "effective_density_of_valence_states_at_300_K_per_cm3": 2.9e+19, "valence_top_at": "Γ", "distance_to_the_next_valence_band_eV": 0.03}, "ground_state": {"method": "r²SCAN+rVV10", "program": "dft", "energy_above_hull_meV_per_atom": 30, "magnetic_order": "none"}, "notes_on_the_results": {"notes": ["The remaining notes are on the crystal's structure and ground state.", "The ground state's band edges weren't searched for again with spin–orbit coupling, so its gap with that may be too wide."]}, "run_times": {"this_property": ["r²SCAN+rVV10 single point with band energies, 6 runs (20 atoms, 3×3×3 k-mesh): from 26 s (bands at 24 k-points) to 6.2 min (bands at 320 k-points) on 16 vCPUs, summing to 13 min.", "BoltzTraP2, band interpolation and Boltzmann transport (20 atoms, 8 bands, 635 irreducible k-points): 9 s on 4 vCPUs (AMD EPYC).", "Together these used 3.5 vCPU-hours."]}}